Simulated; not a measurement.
{"formula": "YMn4Ga4Al4", "space_group": "I4/mmm", "property": "a calculation that gave no result", "of": {"calculation": "magnetocrystalline anisotropy", "settings": {"functional": "r2SCAN", "self-consistent": false}}, "method": {"name": "magnetocrystalline anisotropy, for the crystal as relaxed in r²SCAN", "program": "dft"}, "notes": ["The remaining notes are on the crystal's structure and ground state.", "r²SCAN can give a metal moments that are too large, or that the real one lacks, and can choose the wrong order."], "structure": {"cell": {"a": 8.758, "c": 5.28}, "sites": [["Y", "2a", 0, 0, 0], ["Mn", "8f", 0.25, 0.25, 0.25], ["Ga", "8i", 0.3374, 0, 0], ["Al", "8j", 0.2718, 0.5, 0]], "relaxed_in": "r²SCAN", "starting_structure": "a calculated one, made by putting other elements into a structure from the Materials Project or the Crystallography Open Database and relaxing it with the learned potential PET-OMat"}, "ground_state": {"method": "r²SCAN", "program": "dft", "energy_above_hull_meV_per_atom": 53, "magnetic_order": "ferromagnetic"}, "notes_on_the_results": {"notes": ["The anisotropy is not settled, since the spins' response to spin–orbit coupling comes out unstable. An unstable response may be the method's fault, or the calculated collinear order may be no minimum."]}, "run_times": {"this_calculation": ["r²SCAN single point with force-theorem magnetic anisotropy, stopped by an error, 3 runs (13 atoms, 7×7×7 k-mesh, spin-polarised): 42 to 74 s each on 16 vCPUs (AMD EPYC), summing to 2.7 min."]}}